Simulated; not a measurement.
{"material": "Sc₅Sn₃ on Ga₂AsSb(001)", "family": "metallic compounds on III–V and II–VI semiconductors", "design": {"semiconductor": "Ga2AsSb", "face": "(001)", "contact": "Sc5Sn3"}, "name": "Sc₅Sn₃ on Ga₂AsSb(001)", "semiconductor": "Ga2AsSb", "semiconductor_face": "(001)", "contact": "Sc5Sn3", "contact_structure": "relaxed from COD 8104090", "contact_space_group": "P6_3/mcm", "spin": "none, so any magnetic order is left out", "terminating_element": null, "segregated_element": null, "method": "Periodic cells of alternating semiconductor and contact, each with two interfaces and its own orientation of the contact, which takes the strain. The learned potential PET-MAD chose each cell's endings and arrangement. Our DFT code then relaxed all but the semiconductor's middle in r²SCAN (with that build's own PAW datasets, at 480 eV). That build's own runs of the bulk crystals set its energies and levels against tables of the crystals' lattices, energies of formation and HSE06 band edges. Those tables and the comparison with measurements were made beforehand, with older builds of our DFT code. A barrier joins r²SCAN's Fermi level to the bulk's HSE06 band edges through the electrostatic potential in that middle, with spin–orbit coupling in the valence edge. It and the interface energy are means of the cell's two interfaces. The interface energy is against the bulk semiconductor and the strained contact, whose strain energy is the learned potential's, at the chemical potentials given, which are in the middle of any range that is left free, and against the pure element for any added atoms. That with no reservoir has each cell at the potentials that favour it least, of those that the two crystals allow with the difference between the two mixed elements held as given. A relaxation has settled once its forces are under 0.12 eV/Å and the next step promises under 0.03 eV, or once they are under 0.35 eV/Å and two steps have gained under 0.03 eV.", "check_against_measurements": {"summary": "This method failed its comparison with measurements on such contacts. Against 47 published barriers of cleanly laid contacts on III–V crystals, nearly all pure metals and two on an antimony-covered face, it was 0.30 eV off (root mean square), and 0.19 eV too low on average. The difference between two contacts on one crystal was 0.22 eV off, which is worse than the 0.17 eV of predicting none, though the difference between two semiconductors under one metal did beat that. These compounds, the ordered alloys and interface energies are unchecked. So these values are this method's, and aren't known to be a real contact's.", "properties": {}}, "notes": ["arsenic's chemical potential is against its layers as r²SCAN relaxed them, which lie much further apart than in grey arsenic", "every interface is clean and at 0 K; the search lets the outer 3 to 4 Å of each crystal mix, which for a reactive metal can take up most or all of the contact, as that may be only 11 Å thick", "the search is short and can miss the lowest arrangement, and the barriers have no image lowering or band bending", "the k-mesh is shifted to leave out the zone's centre, so states at a band's very edge aren't sampled; a negative barrier means that the Fermi level lies in the band, and its size is rough", "VASP supplied the band edges' small steps from the k-mesh to the true extrema, and the spin–orbit shift", "the two mixed elements' chemical potentials differ as the energies of formation of GaAs and GaSb do, or as nearly as the contact allows", "Ga₂AsSb is an ordered crystal, which stands for the alloy with equal parts", "a parent compound's calculated gap is 0.2 to 0.4 eV too narrow, so this crystal's is probably narrower than the real alloy's"], "caution": "Some of these results are doubtful; see the notes after them.", "electron_barrier_eV": 0.12, "hole_barrier_eV": 0.29, "hse06_band_gap_eV": 0.41, "interface_energy_J_per_m2": -0.66, "interface_energy_with_no_reservoir_J_per_m2": 0.19, "values_are": "means over the cells", "cells_without_a_result": 0, "barrier_standard_error_eV": 0.24, "barrier_standard_error_is": "from the difference between a cell's two interfaces", "chemical_potentials_against_the_elements_eV": {"Ga": -0.2, "As": -0.63, "Sb": -0.2, "Sc": -0.66, "Sn": -1.1}, "cells": [{"contact_face": "(10-10)", "contact_strains_percent": [5.2, -3.1], "area_angstrom2": 104.6, "formula": "As31Ga48Sb25Sc42Sn16", "electron_barrier_eV": -0.01, "hole_barrier_eV": 0.42, "interface_energy_J_per_m2": -0.75, "rough_electron_barriers_at_the_semiconductors_upper_and_lower_faces_from_the_field_in_its_middle_eV": [-0.08, 0.06], "k_mesh": [4, 2, 1], "largest_force_eV_per_angstrom": 0.075, "relaxation_settled": true, "thickest_mixed_layer_angstrom": 4.6, "contact_atoms": 58, "contact_atoms_over_3.6_angstrom_from_the_semiconductors": 28, "structure_from_the_learned_potential": {"lattice_angstrom": [[4.176, 4.176, 0.0], [-12.527, 12.527, 0.0], [-5.516, 5.663, 37.696]], "species": ["Sc", "Sn", "Sc", "Sn", "Sn", "Sn", "Sc", "Sc", "As", "As", "Sc", "Sc", "Sc", "Sc", "Sc", "As", "Sc", "Sc", "As", "As", "As", "Sc", "As", "Ga", "Ga", "Ga", "Ga", "Ga", "Ga", "Sc", "Sb", "Sb", "Sb", "Sb", "Sb", "Sb", "Ga", "Ga", "Ga", "Ga", "Ga", "Ga", "As", "As", "As", "As", "As", "As", "Ga", "Ga", "Ga", "Ga", "Ga", "Ga", "Sb", "Sb", "Sb", "Sb", "Sb", "Sb", "Ga", "Ga", "Ga", "Ga", "Ga", "Ga", "As", "As", "As", "As", "As", "As", "Ga", "Ga", "Ga", "Ga", "Ga", "Ga", "Sb", "Sb", "Sb", "Sb", "Sb", "Sb", "Ga", "Ga", "Ga", "Ga", "Ga", "Ga", "As", "As", "As", "As", "As", "As", "Ga", "Ga", "Ga", "Ga", "Ga", "Ga", "Sb", "Sb", "Sb", "Sb", "Sb", "Sb", "Sc", "Ga", "Ga", "Ga", "Ga", "Ga", "Ga", "As", "As", "Sc", "As", "Sc", "As", "As", "Sc", "Sc", "Sc", "Sc", "Sc", "Sc", "Sb", "As", "Sc", "Sn", "Sc", "Sn", "Sn", "Sc", "Sc", "Sn", "Sc", "Sc", "Sc", "Sc", "Sc", "Sc", "Sc", "Sc", "Sn", "Sn", "Sn", "Sn", "Sn", "Sn", "Sn", "Sn", "Sc", "Sc", "Sc", "Sc", "Sc", "Sc", "Sc", "Sc"], "cartesian_positions_angstrom": [[-1.087, 5.745, -16.63], [-4.069, 4.592, -16.599], [-0.344, 0.746, -16.622], [-9.799, 14.485, -16.598], [-3.339, 7.963, -16.49], [-10.712, 11.002, -16.554], [-6.413, 6.819, -16.417], [-7.601, 12.164, -16.454], [-4.925, 11.634, -16.143], [-7.076, 9.489, -16.121], [-2.361, 2.923, -14.887], [1.119, 3.495, -14.665], [-4.867, 9.473, -14.482], [-9.281, 9.564, -14.374], [-10.342, 12.791, -14.24], [-0.619, 5.409, -14.123], [-1.336, 8.082, -14.055], [-3.684, 6.279, -14.042], [-0.717, 0.954, -13.943], [-6.412, 6.5, -13.758], [-7.679, 12.403, -13.765], [-8.348, 14.978, -13.682], [-3.233, 4.108, -12.59], [-6.455, 10.63, -12.445], [-3.412, 8.487, -12.218], [-10.492, 14.158, -11.906], [-10.405, 11.337, -11.914], [-1.974, 2.111, -11.852], [-2.047, 6.276, -11.694], [-6.352, 7.939, -11.551], [-8.356, 10.403, -10.493], [-4.305, 10.342, -10.387], [-8.317, 14.675, -10.41], [0.077, 2.118, -10.226], [-4.351, 6.36, -10.166], [0.066, 6.104, -10.202], [-8.28, 12.525, -8.821], [-0.023, 8.308, -8.715], [-8.39, 16.674, -8.708], [-8.365, 8.358, -8.693], [-4.164, 8.385, -8.542], [0.002, 4.126, -8.533], [-6.27, 12.538, -7.329], [-10.408, 12.52, -7.39], [-2.06, 8.377, -7.253], [-6.297, 8.391, -7.259], [2.114, 4.154, -7.242], [-2.125, 4.165, -7.274], [-6.274, 10.475, -5.901], [-10.433, 10.474, -5.94], [-2.092, 6.266, -5.902], [-6.262, 6.289, -5.894], [-10.43, 14.569, -5.919], [2.086, 6.259, -5.893], [-4.176, 10.439, -4.326], [-8.351, 10.439, -4.326], [0.0, 6.264, -4.326], [-4.176, 6.264, -4.326], [-8.351, 14.615, -4.326], [0.0, 2.088, -4.326], [-8.351, 8.351, -2.748], [-8.351, 12.527, -2.748], [-4.176, 4.176, -2.748], [-4.176, 8.351, -2.748], [0.0, 0.0, -2.748], [0.0, 4.176, -2.748], [-6.264, 12.527, -1.374], [-10.439, 12.527, -1.374], [-2.088, 8.351, -1.374], [-6.264, 8.351, -1.374], [2.088, 4.176, -1.374], [-2.088, 4.176, -1.374], [-6.264, 10.439, -0.0], [-10.439, 10.439, -0.0], [-2.088, 6.264, -0.0], [-6.264, 6.264, -0.0], [-10.439, 14.615, -0.0], [2.088, 6.264, -0.0], [-4.176, 10.439, 1.579], [-8.351, 10.439, 1.579], [0.0, 6.264, 1.579], [-4.176, 6.264, 1.579], [-8.351, 14.615, 1.579], [0.0, 2.088, 1.579], [-8.351, 8.351, 3.158], [-8.351, 12.527, 3.158], [-4.176, 4.176, 3.158], [-4.176, 8.351, 3.158], [0.0, 0.0, 3.158], [0.0, 4.176, 3.158], [-6.264, 12.527, 4.531], [-10.439, 12.527, 4.531], [-2.088, 8.351, 4.531], [-6.264, 8.351, 4.531], [2.088, 4.176, 4.531], [-2.088, 4.176, 4.531], [-6.355, 10.432, 5.942], [-10.459, 10.426, 5.873], [-2.17, 6.252, 5.879], [-6.23, 6.281, 5.882], [-10.428, 14.616, 5.914], [2.098, 6.269, 5.931], [-4.146, 10.428, 7.378], [-8.349, 14.733, 7.513], [-0.076, 6.21, 7.63], [0.066, 2.159, 7.647], [-8.489, 10.408, 7.557], [-4.164, 6.168, 7.649], [-2.161, 3.935, 8.663], [-8.436, 12.642, 9.08], [-4.029, 12.425, 9.102], [1.017, 4.312, 9.216], [-3.296, 8.415, 8.826], [3.754, 4.198, 9.201], [-0.832, 8.258, 9.304], [-6.408, 11.593, 9.906], [-2.242, 2.81, 11.059], [0.331, 2.282, 11.088], [-4.073, 8.799, 11.123], [-6.654, 9.327, 11.321], [-9.541, 14.095, 11.279], [-9.306, 10.06, 11.51], [-0.571, 5.759, 11.497], [-1.44, 9.982, 11.512], [2.417, 4.354, 11.568], [-4.502, 11.429, 11.639], [-11.177, 11.774, 12.025], [-7.639, 12.462, 12.21], [-3.092, 5.759, 13.062], [-1.008, 7.858, 13.263], [-2.451, 2.981, 13.744], [0.494, 4.146, 13.823], [-3.743, 8.529, 13.737], [-6.715, 7.384, 13.828], [-0.174, 0.828, 13.951], [-9.763, 14.481, 13.979], [-8.995, 9.624, 14.034], [-6.046, 10.751, 14.012], [-11.118, 11.7, 15.709], [-4.915, 5.478, 15.441], [-7.639, 12.419, 15.745], [-1.29, 6.047, 15.449], [-6.237, 8.924, 16.319], [0.035, 2.616, 16.376], [-4.148, 11.009, 16.277], [2.121, 4.712, 16.323], [-9.559, 14.334, 16.841], [-3.3, 8.043, 16.627], [-9.188, 9.782, 16.829], [-2.913, 3.491, 16.655], [0.213, 0.348, 18.356], [-6.041, 6.622, 18.214], [-6.388, 11.18, 18.266], [-0.205, 4.939, 18.273], [-9.36, 12.044, 18.75], [-3.132, 5.788, 18.667], [-7.265, 14.128, 18.778], [-1.046, 7.869, 18.601], [-7.953, 8.565, 19.348], [-1.833, 2.373, 19.461], [1.803, 2.931, 19.525], [-4.467, 9.235, 19.36]]}, "structure_relaxed_in_r2scan": {"lattice_angstrom": [[4.176, 4.176, 0.0], [-12.527, 12.527, 0.0], [-5.511, 5.678, 37.64]], "species": ["Sc", "Sn", "Sc", "Sn", "Sn", "Sn", "Sc", "Sc", "As", "As", "Sc", "Sc", "Sc", "Sc", "Sc", "As", "Sc", "Sc", "As", "As", "As", "Sc", "As", "Ga", "Ga", "Ga", "Ga", "Ga", "Ga", "Sc", "Sb", "Sb", "Sb", "Sb", "Sb", "Sb", "Ga", "Ga", "Ga", "Ga", "Ga", "Ga", "As", "As", "As", "As", "As", "As", "Ga", "Ga", "Ga", "Ga", "Ga", "Ga", "Sb", "Sb", "Sb", "Sb", "Sb", "Sb", "Ga", "Ga", "Ga", "Ga", "Ga", "Ga", "As", "As", "As", "As", "As", "As", "Ga", "Ga", "Ga", "Ga", "Ga", "Ga", "Sb", "Sb", "Sb", "Sb", "Sb", "Sb", "Ga", "Ga", "Ga", "Ga", "Ga", "Ga", "As", "As", "As", "As", "As", "As", "Ga", "Ga", "Ga", "Ga", "Ga", "Ga", "Sb", "Sb", "Sb", "Sb", "Sb", "Sb", "Sc", "Ga", "Ga", "Ga", "Ga", "Ga", "Ga", "As", "As", "Sc", "As", "Sc", "As", "As", "Sc", "Sc", "Sc", "Sc", "Sc", "Sc", "Sb", "As", "Sc", "Sn", "Sc", "Sn", "Sn", "Sc", "Sc", "Sn", "Sc", "Sc", "Sc", "Sc", "Sc", "Sc", "Sc", "Sc", "Sn", "Sn", "Sn", "Sn", "Sn", "Sn", "Sn", "Sn", "Sc", "Sc", "Sc", "Sc", "Sc", "Sc", "Sc", "Sc"], "cartesian_positions_angstrom": [[-1.085, 5.738, -16.599], [-4.091, 4.562, -16.596], [-0.372, 0.736, -16.58], [-9.779, 14.46, -16.58], [-3.358, 7.978, -16.49], [-10.721, 10.99, -16.528], [-6.409, 6.79, -16.419], [-7.599, 12.146, -16.448], [-4.924, 11.62, -16.093], [-7.091, 9.457, -16.077], [-2.387, 2.895, -14.851], [1.096, 3.518, -14.723], [-4.906, 9.436, -14.445], [-9.279, 9.557, -14.36], [-10.382, 12.805, -14.237], [-0.641, 5.423, -14.075], [-1.355, 8.093, -14.063], [-3.648, 6.223, -14.121], [-0.702, 0.944, -13.917], [-6.369, 6.52, -13.748], [-7.681, 12.409, -13.775], [-8.356, 14.972, -13.719], [-3.302, 4.1, -12.543], [-6.465, 10.655, -12.39], [-3.427, 8.454, -12.209], [-10.457, 14.128, -11.891], [-10.402, 11.332, -11.931], [-1.982, 2.112, -11.828], [-2.039, 6.248, -11.718], [-6.346, 7.952, -11.535], [-8.373, 10.419, -10.462], [-4.289, 10.353, -10.401], [-8.299, 14.672, -10.398], [0.097, 2.13, -10.232], [-4.393, 6.36, -10.158], [0.06, 6.104, -10.179], [-8.27, 12.532, -8.804], [-0.003, 8.316, -8.71], [-8.39, 16.689, -8.715], [-8.366, 8.35, -8.703], [-4.168, 8.391, -8.548], [0.012, 4.12, -8.53], [-6.262, 12.544, -7.313], [-10.407, 12.527, -7.389], [-2.052, 8.381, -7.254], [-6.295, 8.399, -7.261], [2.116, 4.148, -7.237], [-2.116, 4.162, -7.266], [-6.274, 10.474, -5.9], [-10.432, 10.48, -5.94], [-2.09, 6.266, -5.904], [-6.261, 6.295, -5.897], [-10.426, 14.566, -5.919], [2.083, 6.252, -5.894], [-4.176, 10.439, -4.326], [-8.351, 10.439, -4.326], [0.0, 6.264, -4.326], [-4.176, 6.264, -4.326], [-8.351, 14.615, -4.326], [0.0, 2.088, -4.326], [-8.351, 8.351, -2.748], [-8.351, 12.527, -2.748], [-4.176, 4.176, -2.748], [-4.176, 8.351, -2.748], [0.0, 0.0, -2.748], [0.0, 4.176, -2.748], [-6.264, 12.527, -1.374], [-10.439, 12.527, -1.374], [-2.088, 8.351, -1.374], [-6.264, 8.351, -1.374], [2.088, 4.176, -1.374], [-2.088, 4.176, -1.374], [-6.264, 10.439, 0.0], [-10.439, 10.439, 0.0], [-2.088, 6.264, 0.0], [-6.264, 6.264, 0.0], [-10.439, 14.615, 0.0], [2.088, 6.264, 0.0], [-4.176, 10.439, 1.579], [-8.351, 10.439, 1.579], [0.0, 6.264, 1.579], [-4.176, 6.264, 1.579], [-8.351, 14.615, 1.579], [0.0, 2.088, 1.579], [-8.351, 8.351, 3.158], [-8.351, 12.527, 3.158], [-4.176, 4.176, 3.158], [-4.176, 8.351, 3.158], [0.0, 0.0, 3.158], [0.0, 4.176, 3.158], [-6.264, 12.527, 4.531], [-10.439, 12.527, 4.531], [-2.088, 8.351, 4.531], [-6.264, 8.351, 4.531], [2.088, 4.176, 4.531], [-2.088, 4.176, 4.531], [-6.348, 10.434, 5.948], [-10.453, 10.431, 5.876], [-2.159, 6.243, 5.895], [-6.225, 6.279, 5.876], [-10.415, 14.611, 5.934], [2.085, 6.279, 5.941], [-4.143, 10.423, 7.371], [-8.33, 14.746, 7.524], [-0.069, 6.208, 7.65], [0.057, 2.183, 7.648], [-8.483, 10.407, 7.549], [-4.175, 6.143, 7.635], [-2.168, 3.994, 8.708], [-8.414, 12.642, 9.099], [-4.049, 12.421, 9.11], [0.996, 4.297, 9.218], [-3.28, 8.384, 8.794], [3.746, 4.224, 9.207], [-0.834, 8.225, 9.292], [-6.378, 11.511, 9.865], [-2.265, 2.759, 11.062], [0.319, 2.26, 11.149], [-4.024, 8.83, 11.12], [-6.627, 9.333, 11.319], [-9.574, 14.08, 11.262], [-9.279, 10.033, 11.467], [-0.546, 5.802, 11.418], [-1.479, 10.006, 11.496], [2.422, 4.304, 11.586], [-4.499, 11.445, 11.694], [-11.14, 11.729, 12.121], [-7.648, 12.434, 12.176], [-3.081, 5.762, 13.024], [-1.003, 7.871, 13.25], [-2.434, 2.941, 13.737], [0.475, 4.142, 13.794], [-3.786, 8.57, 13.757], [-6.683, 7.387, 13.829], [-0.184, 0.844, 13.937], [-9.76, 14.455, 13.942], [-9.003, 9.653, 14.005], [-6.069, 10.749, 14.005], [-11.12, 11.701, 15.706], [-4.926, 5.5, 15.465], [-7.668, 12.433, 15.731], [-1.275, 6.035, 15.494], [-6.245, 8.928, 16.317], [0.021, 2.628, 16.338], [-4.162, 11.024, 16.253], [2.108, 4.713, 16.268], [-9.598, 14.37, 16.838], [-3.306, 8.063, 16.614], [-9.172, 9.751, 16.824], [-2.913, 3.485, 16.639], [0.208, 0.354, 18.321], [-6.027, 6.604, 18.168], [-6.422, 11.207, 18.222], [-0.21, 4.935, 18.26], [-9.358, 12.046, 18.708], [-3.139, 5.794, 18.657], [-7.269, 14.128, 18.731], [-1.041, 7.868, 18.572], [-7.943, 8.552, 19.324], [-1.83, 2.369, 19.435], [1.792, 2.946, 19.52], [-4.473, 9.245, 19.314]]}}, {"contact_face": "(10-10)", "contact_strains_percent": [2.8, -0.9], "area_angstrom2": 104.6, "formula": "As31Ga48Sb25Sc40Sn16", "electron_barrier_eV": 0.25, "hole_barrier_eV": 0.17, "interface_energy_J_per_m2": -0.56, "rough_electron_barriers_at_the_semiconductors_upper_and_lower_faces_from_the_field_in_its_middle_eV": [0.73, -0.24], "k_mesh": [4, 2, 1], "largest_force_eV_per_angstrom": 0.036, "relaxation_settled": true, "thickest_mixed_layer_angstrom": 4.7, "contact_atoms": 56, "contact_atoms_over_3.6_angstrom_from_the_semiconductors": 24, "structure_from_the_learned_potential": {"lattice_angstrom": [[8.351, -0.0, 0.0], [0.0, 12.527, 0.0], [-3.849, 1.422, 37.595]], "species": ["Sc", "Sn", "Sc", "Sn", "Sn", "Sc", "Sn", "Sc", "As", "Sc", "Sc", "Sc", "As", "Sc", "As", "Sc", "As", "Ga", "As", "Sc", "Sc", "As", "Ga", "Ga", "Ga", "Ga", "Ga", "Sc", "Sb", "Sb", "Sb", "Sb", "Sb", "Sb", "Ga", "Ga", "Ga", "Ga", "Ga", "Ga", "As", "As", "As", "As", "As", "As", "Ga", "Ga", "Ga", "Ga", "Ga", "Ga", "Sb", "Sb", "Sb", "Sb", "Sb", "Sb", "Ga", "Ga", "Ga", "Ga", "Ga", "Ga", "As", "As", "As", "As", "As", "As", "Ga", "Ga", "Ga", "Ga", "Ga", "Ga", "Sb", "Sb", "Sb", "Sb", "Sb", "Sb", "Ga", "Ga", "Ga", "Ga", "Ga", "Ga", "As", "As", "As", "As", "As", "As", "Ga", "Ga", "Ga", "Ga", "Ga", "Ga", "Sb", "Sb", "Sb", "Sb", "Sb", "Ga", "Ga", "Ga", "Ga", "Ga", "Sb", "Ga", "As", "As", "Sb", "As", "Sc", "Sc", "As", "Sc", "As", "Sc", "Sc", "Sc", "Sc", "Sc", "As", "As", "Sc", "Sc", "Sn", "Sn", "Sn", "Sc", "Sn", "Sc", "Sc", "Sc", "Sc", "Sc", "Sc", "Sc", "Sc", "Sc", "Sn", "Sn", "Sn", "Sn", "Sn", "Sn", "Sn", "Sn", "Sc", "Sc", "Sc", "Sc", "Sc", "Sc", "Sc", "Sc"], "cartesian_positions_angstrom": [[6.282, 6.324, -16.437], [5.045, 9.476, -16.323], [2.028, 3.341, -16.282], [3.193, 6.357, -16.252], [5.076, 3.336, -16.248], [2.029, 9.353, -16.235], [3.321, 0.103, -16.214], [6.276, 0.176, -16.185], [8.266, 10.959, -15.924], [0.838, 0.535, -14.575], [7.47, 3.52, -14.521], [7.252, 8.866, -14.434], [7.017, 6.177, -13.918], [4.132, 1.782, -13.847], [3.551, 7.68, -13.774], [3.991, 10.544, -13.747], [1.931, 3.624, -13.561], [1.526, 9.035, -13.546], [6.69, 0.927, -13.549], [4.471, 5.182, -13.545], [1.222, 6.25, -13.154], [2.506, 12.543, -12.626], [6.091, 3.099, -12.074], [6.174, 9.652, -11.973], [2.0, 10.374, -11.564], [1.933, 2.142, -11.555], [6.423, 7.14, -11.568], [6.128, 12.446, -11.16], [4.032, 6.164, -10.585], [0.302, 6.332, -10.335], [8.042, 2.226, -10.259], [4.224, 2.168, -10.244], [8.17, 10.472, -10.185], [4.215, 10.277, -10.171], [4.176, 8.109, -8.708], [4.252, 4.32, -8.686], [4.178, 12.513, -8.642], [8.27, 0.082, -8.606], [8.344, 4.32, -8.66], [0.04, 8.304, -8.645], [6.222, 0.01, -7.216], [6.284, 4.234, -7.269], [6.269, 8.281, -7.324], [2.062, 12.551, -7.321], [2.118, 4.194, -7.328], [2.118, 8.335, -7.285], [6.254, 10.372, -5.909], [6.258, 2.144, -5.886], [6.266, 6.278, -5.874], [2.096, 10.428, -5.914], [2.093, 2.131, -5.917], [2.086, 6.252, -5.903], [0.0, 10.439, -4.326], [8.351, 2.088, -4.326], [0.0, 6.264, -4.326], [4.176, 10.439, -4.326], [4.176, 2.088, -4.326], [4.176, 6.264, -4.326], [0.0, 0.0, -2.748], [8.351, 4.176, -2.748], [8.351, 8.351, -2.748], [4.176, 12.527, -2.748], [4.176, 4.176, -2.748], [4.176, 8.351, -2.748], [6.264, -0.0, -1.374], [6.264, 4.176, -1.374], [6.264, 8.351, -1.374], [2.088, 12.527, -1.374], [2.088, 4.176, -1.374], [2.088, 8.351, -1.374], [6.264, 10.439, -0.0], [6.264, 2.088, -0.0], [6.264, 6.264, -0.0], [2.088, 10.439, -0.0], [2.088, 2.088, -0.0], [2.088, 6.264, -0.0], [0.0, 10.439, 1.579], [8.351, 2.088, 1.579], [0.0, 6.264, 1.579], [4.176, 10.439, 1.579], [4.176, 2.088, 1.579], [4.176, 6.264, 1.579], [0.0, 0.0, 3.158], [8.351, 4.176, 3.158], [8.351, 8.351, 3.158], [4.176, 12.527, 3.158], [4.176, 4.176, 3.158], [4.176, 8.351, 3.158], [6.264, -0.0, 4.531], [6.264, 4.176, 4.531], [6.264, 8.351, 4.531], [2.088, 12.527, 4.531], [2.088, 4.176, 4.531], [2.088, 8.351, 4.531], [6.412, 10.409, 5.921], [6.156, 2.144, 5.98], [6.182, 6.231, 5.873], [2.06, 10.445, 5.962], [2.188, 2.102, 5.943], [2.098, 6.272, 5.874], [4.128, 5.572, 7.382], [8.316, 6.376, 7.41], [4.279, 10.089, 7.424], [-0.016, 2.15, 7.485], [0.052, 10.611, 7.706], [4.151, 2.653, 7.342], [4.417, 7.812, 8.777], [7.147, 0.278, 8.887], [8.325, 4.319, 8.98], [8.393, 8.363, 9.127], [3.281, 1.303, 9.482], [5.018, 11.686, 9.354], [6.154, 4.702, 10.063], [2.303, 7.83, 10.085], [2.045, 4.258, 10.875], [6.85, 8.559, 11.184], [4.247, 9.509, 11.14], [4.404, 6.32, 11.164], [6.957, 1.286, 11.372], [4.68, 3.027, 11.415], [1.769, 11.141, 11.583], [7.387, 11.14, 11.748], [1.333, 1.4, 11.83], [4.291, 12.516, 11.807], [7.718, 4.343, 12.113], [1.085, 8.466, 12.226], [0.301, 6.339, 13.71], [0.446, 2.82, 13.992], [6.567, 7.897, 13.837], [2.358, 4.669, 13.863], [5.309, 4.639, 13.921], [3.601, 7.889, 13.862], [5.374, 10.867, 13.972], [6.616, 1.428, 14.035], [3.594, 1.639, 14.045], [2.302, 10.964, 14.122], [7.642, 10.85, 15.77], [7.646, 4.669, 15.726], [1.386, 1.482, 15.97], [1.342, 7.779, 15.726], [4.488, 12.495, 16.441], [4.488, 6.229, 16.34], [4.504, 3.111, 16.476], [4.503, 9.353, 16.409], [1.946, 10.923, 16.933], [1.991, 4.666, 16.913], [6.999, 1.504, 16.96], [7.007, 7.794, 16.844], [2.871, 1.54, 18.511], [2.856, 7.777, 18.351], [6.138, 10.911, 18.425], [6.145, 4.676, 18.425], [0.335, 3.111, 18.915], [0.291, 9.338, 18.888], [0.307, 12.49, 18.935], [0.305, 6.236, 18.843], [5.506, 1.461, 19.636], [5.49, 7.762, 19.518], [3.482, 10.916, 19.557], [3.52, 4.648, 19.604]]}, "structure_relaxed_in_r2scan": {"lattice_angstrom": [[8.351, 0.0, 0.0], [0.0, 12.527, 0.0], [-3.863, 1.435, 37.568]], "species": ["Sc", "Sn", "Sc", "Sn", "Sn", "Sc", "Sn", "Sc", "As", "Sc", "Sc", "Sc", "As", "Sc", "As", "Sc", "As", "Ga", "As", "Sc", "Sc", "As", "Ga", "Ga", "Ga", "Ga", "Ga", "Sc", "Sb", "Sb", "Sb", "Sb", "Sb", "Sb", "Ga", "Ga", "Ga", "Ga", "Ga", "Ga", "As", "As", "As", "As", "As", "As", "Ga", "Ga", "Ga", "Ga", "Ga", "Ga", "Sb", "Sb", "Sb", "Sb", "Sb", "Sb", "Ga", "Ga", "Ga", "Ga", "Ga", "Ga", "As", "As", "As", "As", "As", "As", "Ga", "Ga", "Ga", "Ga", "Ga", "Ga", "Sb", "Sb", "Sb", "Sb", "Sb", "Sb", "Ga", "Ga", "Ga", "Ga", "Ga", "Ga", "As", "As", "As", "As", "As", "As", "Ga", "Ga", "Ga", "Ga", "Ga", "Ga", "Sb", "Sb", "Sb", "Sb", "Sb", "Ga", "Ga", "Ga", "Ga", "Ga", "Sb", "Ga", "As", "As", "Sb", "As", "Sc", "Sc", "As", "Sc", "As", "Sc", "Sc", "Sc", "Sc", "Sc", "As", "As", "Sc", "Sc", "Sn", "Sn", "Sn", "Sc", "Sn", "Sc", "Sc", "Sc", "Sc", "Sc", "Sc", "Sc", "Sc", "Sc", "Sn", "Sn", "Sn", "Sn", "Sn", "Sn", "Sn", "Sn", "Sc", "Sc", "Sc", "Sc", "Sc", "Sc", "Sc", "Sc"], "cartesian_positions_angstrom": [[6.382, 6.302, -16.399], [4.958, 9.452, -16.251], [2.018, 3.382, -16.32], [3.328, 6.339, -16.333], [5.054, 3.354, -16.25], [1.955, 9.324, -16.194], [3.32, 0.069, -16.187], [6.272, 0.208, -16.158], [8.268, 11.019, -15.889], [0.879, 0.601, -14.543], [7.409, 3.522, -14.529], [7.201, 8.913, -14.468], [6.852, 6.191, -13.82], [4.123, 1.766, -13.878], [3.428, 7.671, -13.549], [3.947, 10.454, -13.603], [1.823, 3.575, -13.658], [1.404, 8.925, -13.422], [6.7, 0.93, -13.533], [4.349, 5.188, -13.624], [1.112, 6.29, -14.371], [2.547, 12.561, -12.588], [6.104, 3.128, -12.047], [6.189, 9.612, -11.902], [1.903, 10.428, -11.558], [1.931, 2.196, -11.559], [6.454, 7.05, -11.44], [6.119, 12.464, -11.153], [4.019, 6.207, -10.55], [0.456, 6.328, -10.457], [8.033, 2.254, -10.243], [4.22, 2.229, -10.246], [8.115, 10.416, -10.12], [4.163, 10.266, -10.182], [4.161, 8.114, -8.663], [4.273, 4.366, -8.653], [4.162, 12.51, -8.689], [8.254, 0.088, -8.614], [8.364, 4.415, -8.687], [0.062, 8.178, -8.644], [6.203, 0.014, -7.232], [6.313, 4.244, -7.264], [6.276, 8.275, -7.323], [2.062, 12.556, -7.332], [2.123, 4.195, -7.33], [2.11, 8.329, -7.25], [6.254, 10.372, -5.918], [6.258, 2.147, -5.895], [6.265, 6.277, -5.865], [2.096, 10.431, -5.912], [2.093, 2.137, -5.92], [2.089, 6.237, -5.89], [0.0, 10.439, -4.326], [8.351, 2.088, -4.326], [0.0, 6.264, -4.326], [4.176, 10.439, -4.326], [4.176, 2.088, -4.326], [4.176, 6.264, -4.326], [0.0, 0.0, -2.748], [8.351, 4.176, -2.748], [8.351, 8.351, -2.748], [4.176, 12.527, -2.748], [4.176, 4.176, -2.748], [4.176, 8.351, -2.748], [6.264, 0.0, -1.374], [6.264, 4.176, -1.374], [6.264, 8.351, -1.374], [2.088, 12.527, -1.374], [2.088, 4.176, -1.374], [2.088, 8.351, -1.374], [6.264, 10.439, 0.0], [6.264, 2.088, 0.0], [6.264, 6.264, 0.0], [2.088, 10.439, 0.0], [2.088, 2.088, 0.0], [2.088, 6.264, 0.0], [0.0, 10.439, 1.579], [8.351, 2.088, 1.579], [0.0, 6.264, 1.579], [4.176, 10.439, 1.579], [4.176, 2.088, 1.579], [4.176, 6.264, 1.579], [0.0, 0.0, 3.158], [8.351, 4.176, 3.158], [8.351, 8.351, 3.158], [4.176, 12.527, 3.158], [4.176, 4.176, 3.158], [4.176, 8.351, 3.158], [6.264, 0.0, 4.531], [6.264, 4.176, 4.531], [6.264, 8.351, 4.531], [2.088, 12.527, 4.531], [2.088, 4.176, 4.531], [2.088, 8.351, 4.531], [6.404, 10.412, 5.915], [6.175, 2.148, 6.012], [6.188, 6.23, 5.894], [2.074, 10.441, 5.945], [2.204, 2.094, 5.973], [2.139, 6.27, 5.889], [4.14, 5.546, 7.417], [8.338, 6.379, 7.424], [4.274, 10.101, 7.406], [0.002, 2.128, 7.503], [0.061, 10.581, 7.662], [4.16, 2.63, 7.347], [4.527, 7.832, 8.746], [7.127, 0.209, 8.793], [8.31, 4.301, 8.974], [8.414, 8.382, 9.138], [3.256, 1.348, 9.554], [4.964, 11.72, 9.343], [6.164, 4.727, 10.089], [2.345, 7.884, 10.022], [2.031, 4.256, 10.898], [6.909, 8.648, 11.186], [4.283, 9.519, 11.112], [4.291, 6.311, 11.074], [6.95, 1.249, 11.408], [4.718, 3.007, 11.42], [1.883, 11.136, 11.542], [7.557, 11.143, 12.108], [1.339, 1.386, 11.987], [4.351, 12.5, 11.841], [7.729, 4.374, 12.151], [1.115, 8.451, 12.193], [0.297, 6.373, 13.7], [0.405, 2.887, 14.026], [6.596, 7.977, 13.83], [2.35, 4.682, 13.869], [5.293, 4.676, 13.921], [3.617, 7.883, 13.858], [5.337, 10.864, 14.034], [6.662, 1.378, 14.049], [3.609, 1.65, 14.055], [2.249, 10.988, 14.105], [7.635, 10.88, 15.764], [7.643, 4.725, 15.669], [1.365, 1.453, 15.905], [1.33, 7.803, 15.681], [4.464, 12.5, 16.45], [4.484, 6.25, 16.323], [4.484, 3.114, 16.474], [4.48, 9.359, 16.427], [1.942, 10.938, 16.954], [1.972, 4.67, 16.897], [6.984, 1.518, 16.976], [7.006, 7.823, 16.829], [2.856, 1.548, 18.506], [2.852, 7.776, 18.346], [6.107, 10.917, 18.453], [6.132, 4.686, 18.384], [0.328, 3.122, 18.916], [0.299, 9.36, 18.881], [0.288, 12.506, 18.933], [0.302, 6.24, 18.776], [5.486, 1.468, 19.644], [5.498, 7.775, 19.567], [3.439, 10.961, 19.622], [3.504, 4.682, 19.584]]}}], "notes_on_the_results": {"notes": ["in cells 1 and 2 the two interfaces together are rich in the semiconductor's anions, as the search could choose among a face's endings and add atoms; a real contact with fewer to draw on could have another barrier", "at electron barriers under 0.19 eV the Fermi level is inside r²SCAN's own conduction band, whose electrons may hold the barrier up", "at hole barriers under −0.03 eV the Fermi level is inside r²SCAN's own valence band, whose holes may hold the barrier up", "in all of its cells the two crystals have mixed, so the interface isn't abrupt: the barrier there is that of the mixed layer found, and not of the contact's own crystal and face, and the interface energy includes the heat of that reaction, as far as this thin cell and short search let it go", "the search could add or remove atoms at the chemical potentials given, as if from a reservoir, and the interface energy includes what that gained; had the two crystals been their only source, with pure elements left over or the alloy's proportions shifted, the same cells would give 0.19 J/m², or less if those elements reacted in turn", "along (001) this ordered alloy is a stack of pure planes, and the search tried only three of each face's four endings, so which parent compound's layer meets the contact, and a surplus of up to a plane, may come from that limit or from only a slight preference"]}, "run_times": ["structure search with the learned potential PET-MAD, 2 runs (160 to 162 atoms): 547 to 563 s each on 16 vCPUs (Intel Xeon).", "r²SCAN relaxation of a contact's cell in our DFT code, 2 runs (160 to 162 atoms): 107 to 359 s each on 32 vCPUs (AMD EPYC).", "r²SCAN single point of a contact's cell in our DFT code, 2 runs (160 to 162 atoms): 108 to 161 s each on 32 vCPUs (Intel Xeon).", "r²SCAN single point of the bulk semiconductor in our DFT code (4 atoms): 6 s on 16 vCPUs (Intel Xeon).", "r²SCAN single points of the bulk references in our DFT code, 6 runs (2 to 16 atoms): 5 to 9 s each on 8 vCPUs (AMD EPYC, Intel Xeon).", "r²SCAN single points of the bulk references in our DFT code (2 atoms): 3 s on 16 vCPUs (AMD EPYC)."]}